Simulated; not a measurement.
{"material": "amorphous Hf₅₀La₃₉Zr₁₁ oxynitride with 13% N", "nominal_atomic_percent": {"Hf": 18.55, "La": 14.47, "N": 8.18, "O": 54.72, "Zr": 4.08}, "how_its_cells_were_made": "The learned potential PET-MAD-S 1.6 cooled 6 melts of about 97 atoms (starting temperature 4300 to 4500 K) at 96 to 99 K/ps, with its pressure corrected to DFT's, to 45% of their starting temperature, and then to 300 K in a few ps. VASP, in r²SCAN+rVV10 without spin, then relaxed each glass's atoms and volume at 0 K. Springs kept the hot anions from pairing. So fast a quench leaves more disorder than a real glass has, and the composition may really crystallise or unmix.", "cell": "Number 3 of 6. One cell's values scatter about the glass's.", "atoms_in_the_cell": {"Hf": 18, "La": 14, "N": 8, "O": 53, "Zr": 4}, "structure": {"method": "A learned potential's quench, last relaxed in r²SCAN+rVV10 by our DFT code.", "cubic_cell_side_angstrom": 11.064, "positions_angstrom": {"Hf": [[5.9, 6.47, 9.82], [3.06, 1.71, 6.1], [9.7, 9.88, 6.34], [2.68, 9.5, 6.24], [4.97, 9.27, 0.64], [9.89, 5.33, 5.78], [3.01, 2.08, 0.96], [0.68, 0.57, 8.21], [3.11, 7.82, 9.56], [5.28, 1.95, 3.4], [0.59, 3.93, 8.2], [4.25, 0.17, 9.01], [8.97, 2.05, 8.18], [7.55, 7.53, 1.48], [1.36, 9.8, 0.13], [6.59, 6.2, 4.24], [3.73, 3.48, 9.16], [5.17, 9.52, 4.01]], "La": [[0.86, 5.51, 0.29], [10.34, 8.05, 3.41], [10.62, 1.83, 0.54], [8.48, 3.93, 2.75], [1.81, 4.25, 3.48], [0.01, 7.51, 8.11], [8.18, 11.04, 2.83], [6.62, 8.25, 7.0], [6.41, 4.0, 7.05], [1.93, 10.83, 3.28], [6.71, 1.92, 10.77], [3.41, 6.03, 6.63], [10.53, 1.97, 5.13], [8.59, 9.82, 10.17]], "N": [[1.55, 0.54, 1.06], [10.79, 2.25, 9.23], [3.54, 10.94, 4.99], [3.24, 9.67, 10.29], [2.72, 0.19, 7.58], [10.07, 0.66, 7.04], [6.2, 0.21, 4.22], [2.1, 4.68, 9.39]], "O": [[7.52, 6.28, 8.7], [8.91, 8.98, 1.8], [6.04, 4.37, 3.32], [5.69, 6.77, 2.44], [4.34, 7.23, 11.05], [3.82, 3.31, 2.62], [8.35, 6.43, 3.01], [9.86, 7.4, 5.77], [8.97, 6.93, 0.11], [9.55, 4.11, 0.65], [4.83, 7.52, 8.44], [6.62, 8.31, 10.79], [4.12, 0.84, 2.15], [5.55, 10.92, 10.69], [1.24, 2.31, 7.04], [10.16, 10.34, 4.38], [1.43, 3.36, 1.26], [7.97, 4.98, 5.24], [9.77, 3.73, 7.01], [3.54, 3.61, 7.07], [7.83, 3.47, 9.24], [10.5, 4.3, 4.25], [1.73, 8.65, 4.54], [7.73, 10.22, 6.15], [9.1, 8.83, 8.06], [7.87, 0.66, 9.06], [5.45, 10.32, 7.63], [1.11, 8.88, 1.89], [3.04, 6.02, 4.37], [10.46, 5.38, 9.26], [1.23, 7.7, 10.29], [11.06, 10.44, 9.88], [9.68, 1.91, 2.96], [5.12, 4.88, 8.89], [7.69, 2.07, 6.48], [6.71, 5.4, 0.38], [2.34, 7.87, 7.67], [4.32, 8.43, 5.64], [3.77, 9.04, 2.47], [6.32, 9.39, 2.13], [0.61, 9.67, 7.02], [1.78, 2.01, 4.49], [3.08, 1.67, 10.01], [4.55, 3.47, 0.13], [6.69, 8.2, 4.59], [5.69, 6.0, 6.04], [8.59, 0.59, 0.57], [5.05, 2.26, 5.47], [0.75, 6.37, 2.72], [3.03, 5.78, 1.71], [5.23, 1.91, 8.46], [6.85, 2.12, 2.17], [0.7, 5.48, 6.74]], "Zr": [[8.69, 5.19, 10.18], [4.88, 4.96, 1.67], [2.51, 7.42, 3.01], [6.32, 0.61, 6.3]]}}, "density": {"method": "The volume that VASP's r²SCAN+rVV10 gave after the learned potential's quench.", "known_error": "It was 4% from the measured density (root mean square) in 45 oxide glasses and dense films.", "g_per_cm3": 7.95}, "thermal_conductivity": {"method": "Calculated by the harmonic theory of Allen and Feldman, in r²SCAN+rVV10 without spin, by our plane-wave PAW DFT code. That relaxed the cell's atoms again at its volume, to 0.003 eV/Å, and found its force constants by perturbation theory, at 500 eV and Γ. They were interpolated to 4×4×4 wavevectors, with the long-ranged forces of the Born charges. A mode's diffusivity sums its couplings to the others by the heat flux, and we gave that sum's delta function a Gaussian's standard deviation of 1 meV, which is four spacings of the lower half of the modes. The modes have Bose–Einstein statistics, and the structure is frozen at every temperature. Anharmonicity, the long free paths of sound waves, any electrons' heat and a film's interfaces are left out.", "known_error": "It usually reads low, and it failed its check on films. For about 55 bulk oxide glasses at room temperature, it gave a median 0.8 of the measured value, and 0.65 to 1.1 for eight in ten. About a quarter of those were measured as diffusivities, which we multiplied by our own heat capacities. For 19 oxide and nitride films the median was 0.8 too, but that range was 0.5 to 1.6, and it predicted the changes between one laboratory's films no better than assuming none. In–Zn and In–Ga–Zn oxides read 0.45 to 0.75, and no oxide of Hf or Zr could be checked. Other temperatures are nearly unchecked, and the cold values can be much lower still, as Si₃N₄'s was at 100 K.", "at_300_k_w_per_m_k": 0.771, "along_x_y_and_z_at_300_k_w_per_m_k": [0.724, 0.794, 0.794], "by_temperature_w_per_m_k": {"100 K": 0.41, "150 K": 0.552, "200 K": 0.653, "250 K": 0.723, "300 K": 0.771, "400 K": 0.828, "500 K": 0.859, "600 K": 0.877}}, "dielectric_response": {"method": "Perturbation theory in r²SCAN+rVV10 by our DFT code, on a shifted 2×2×2 mesh, with the ions' part from the harmonic modes at Γ. One soft mode can dominate that part in a cell.", "known_error": "These weren't themselves checked against measurements. In 356 oxide cells both constants were a median 2% above those of a method in VASP, whose static constant erred by about 25% against measured oxides. That one was 1.6 to 1.8 times too high for five of nine films with much La or Zr, and only 0.4 to 0.6 of the four highest measured constants, those of Nb₂O₅, SrTa₂O₆, LaLuO₃ and a bismuth borate.", "electronic_dielectric_constant": 4.76, "static_dielectric_constant": 23.1, "mean_born_charges_e": {"Hf": 4.71, "La": 4.24, "N": -3.18, "O": -2.63, "Zr": 5.09}}, "run_times": ["r²SCAN+rVV10 relaxation, perturbation theory with a field and Allen–Feldman sums in our DFT code (97 atoms): 765 s on 16 vCPUs (AMD EPYC)."]}